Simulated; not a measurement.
{"formula": "YZrFe8B2", "space_group": "P6/mmm", "property": "orbital make-up of the electronic states", "method": {"name": "r²SCAN, with Löwdin's projections of the states", "program": "our DFT code", "known_error": "In our tests on 61 crystals, our DFT code and VASP agreed within 0.05 eV on a centre and 1 point on a share nine times in ten, but another choice of orbitals often changes a share by 10 to 60% of itself, and typically moves a centre by 0.1 eV, or by 0.3 for an early metal's d and 0.7 for a metal's p."}, "notes": ["Our DFT code projects the states on free atoms' orbitals, made orthogonal by Löwdin's method, and our own script averages over energy, so counts and shares are approximate.", "A shell's centre is the mean energy of the middle 80% of its filled states, over all its element's atoms, and its marks are the means around their 10% and 90% points. Its count includes its share of the bonds, so a formally empty shell has one too.", "Energies are from the Fermi level, and states are counted down to −12 eV, or −17 for Y 4d, Zr 4d and B 2p. A shell may have gaps between its marks, so its centre is a mean and needn't be a level. Weight in a distant band can pull a mark far out, and the centre too.", "Densities of states are of both spins, and are converged to about 5%, except beside narrow peaks and in dips. Those at the Fermi level are averaged over about 0.1 eV, so beside a steep edge they take in its tail.", "The rest of the states lies in shells that aren't named, such as most elements' outer s, or in no orbital, as between the atoms. Most metals' empty p shells aren't projected on, so their neighbours' counts and shares take in part of that weight.", "The d shell of Y is wide enough to take in part of the neighbours' states, so its weight in the filled states and at the Fermi level can be too high.", "The remaining notes are on the crystal's structure and ground state.", "r²SCAN puts the magnetic metals Cr, Fe and Co too low in energy beside many of their compounds, so one that has been made can seem unstable, most of all where that element is among its competing phases.", "r²SCAN can give a metal moments that are too large, or that the real one lacks, and can choose the wrong order."], "structure": {"cell": {"a": 4.998, "c": 7.045}, "sites": [["Y", "1a", 0, 0, 0], ["Zr", "1b", 0, 0, 0.5], ["Fe", "2c", "1/3", "2/3", 0], ["Fe", "6i", 0.5, 0, 0.2865], ["B", "2d", "1/3", "2/3", 0.5]], "relaxed_in": "r²SCAN", "starting_structure": "a calculated one, made by putting other elements into a structure from the Materials Project or the Crystallography Open Database and relaxing it with the learned potential PET-OMat"}, "values": {"filled_shells": {"Y 4d": {"electrons_per_atom": 2.3, "centre_eV": -2.45, "lower_mark_eV": -4.7, "upper_mark_eV": -0.8}, "Zr 4d": {"electrons_per_atom": 3.0, "centre_eV": -2.66, "lower_mark_eV": -6.3, "upper_mark_eV": -0.6}, "Fe 3d": {"electrons_per_atom": 6.7, "centre_eV": -2.62, "lower_mark_eV": -4.6, "upper_mark_eV": -1.0}, "B 2p": {"electrons_per_atom": 2.8, "centre_eV": -4.14, "lower_mark_eV": -6.4, "upper_mark_eV": -1.3}}, "states_at_the_fermi_level_per_eV_per_atom": 0.52, "mean_states_per_eV_per_atom_in_ranges_from_the_fermi_level": {"−1.5 to 0 eV": 0.91, "−0.3 to 0 eV": 0.43, "0 to 0.3 eV": 0.54, "0 to 1.5 eV": 0.83}, "shares_at_the_fermi_level_percent": {"Fe 3d": 64, "Zr 4d": 12, "B 2p": 7, "Y 4d": 4, "the rest": 13}, "states_at_the_fermi_level_per_eV_per_atom_of_its_element": {"Y 4d": 0.26, "Zr 4d": 0.75, "Fe 3d": 0.49, "B 2p": 0.22}}, "ground_state": {"method": "r²SCAN", "program": "our DFT code", "energy_above_hull_meV_per_atom": 104, "magnetic_order": "ferrimagnetic"}, "notes_on_the_results": {"notes": ["Within 1.5 eV of the Fermi level the density of states, per eV and atom and averaged over about 0.1 eV, is highest (1.59) at −1.40 eV. Within 1.5 eV of the Fermi level it is lowest (0.39) at −0.25 eV."]}, "run_times": {"this_property": ["Our DFT code, r²SCAN single point with density of states (12 atoms, 320 k-points, 2,250-point k-mesh for the density of states, spin-polarised): 48 s on 16 vCPUs (Intel Xeon)."]}}